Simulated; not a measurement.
{"formula": "Sr2CuPdO4", "space_group": "P4/mmm", "property": "Bader charges", "method": {"name": "r²SCAN+U (U = 3 eV on Cu), with Bader's analysis of the density", "program": "our DFT code", "known_error": "In our tests on over 100 crystals, our DFT code's and VASP's mean charges of an element differed by 0.01 e in the median, and by about 0.3 e at most, in perchlorates, where our DFT code's match a calculation with all the electrons."}, "notes": ["A Bader charge is not an oxidation state: in a salt it's usually smaller, and in an alloy it also counts how the atoms share the space.", "Our own script averages the atoms' charges, and gives any maximum of the density on a bond between two like atoms of a non-metal or metalloid to those atoms.", "The remaining notes are on the crystal's structure and ground state.", "In our tests on ten oxides and oxychlorides of divalent Cu, the gap in r²SCAN with a U missed measured ones by 0.4 eV on average, and was from 1.0 too narrow to 0.4 too wide.", "r²SCAN+U can choose the wrong magnetic order, or give one to a crystal that really has none.", "Where Cu is beyond divalent, the gap and the moments can be false: r²SCAN with a U gave both to LaCuO₃, whose films are paramagnetic metals (Wang et al., arXiv:2504.07369, 2025)."], "values": {"mean_charges_e": {"Sr": 1.59, "Cu": 1.07, "Pd": 0.74, "O": -1.24}, "mean_basin_volumes_Å3": {"Sr": 15.5, "Cu": 11.8, "Pd": 16.5, "O": 12.4}}, "structure": {"cell": {"a": 5.628, "c": 3.442}, "sites": [["Sr", "2e", 0, 0.5, 0.5], ["Cu", "1a", 0, 0, 0], ["Pd", "1c", 0.5, 0.5, 0], ["O", "4j", 0.2431, 0.2431, 0]], "relaxed_in": "r²SCAN+U (U = 3 eV on Cu)", "starting_structure": "a calculated one, made by putting other elements into a structure from the Materials Project or the Crystallography Open Database and relaxing it with the learned potential PET-OMat"}, "ground_state": {"method": "r²SCAN+U", "program": "our DFT code", "energy_above_hull_meV_per_atom": 39, "magnetic_order": "antiferromagnetic"}, "run_times": {"this_property": ["Our DFT code, r²SCAN+U single point with Bader charges (16 atoms, 448 k-points, spin-polarised): 30 s on 16 vCPUs (AMD EPYC)."]}}